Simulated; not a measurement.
{"formula": "Sb2Te2S", "space_group": "R-3m", "property": "point defect", "of": {"defect": "interstitial H"}, "method": {"name": "r²SCAN+rVV10 supercell at one k-point, searched from several starting structures in PBEsol, corrected for its size, and set against HSE06's band edges", "program": "VASP 6.6.1, with our DFT code for the band edges and the permittivity, and pydefect 0.10.1 for the correction", "known_error": "Hydrogen's levels were 0.07 eV from measured ones on average in eight semiconductors; formation energies were 0.5 eV off for Schottky and Frenkel pairs, nearly all in halides, and a like calculation of neutral oxygen vacancies was 0.8 eV off."}, "notes": ["Charges from +1 to −1 were calculated, in a supercell of 50 atoms whose images lie 11.0 Å apart. There, at one mean-value k-point, away from Γ, VASP relaxed twelve defect structures with PBEsol, and then, with r²SCAN+rVV10, the best at each charge that the defect held. A relaxation stops, often at its first step in the second functional, once it is predicted to gain under 4 meV more in the first or 8 meV in the second, and that gain is counted. One that runs out of steps may have up to 50 meV left. The size correction (after Kumagai and Oba) uses a static permittivity of 17 to 156 by axis, from our DFT code's perturbation theory with r²SCAN. That functional gives this crystal a direct gap of only 0.30 eV, so the permittivity is a rough one, from a coarse k-mesh that avoids the points of high symmetry.", "H₂ is taken as no richer than at 1000 K and 1 bar, and all else is at 0 K. Steam and hydrogen's other gaseous compounds are counted only as solids at 0 K, so in a crystal that hydrogen reduces easily the true formation energy is higher.", "Only its likeliest places were calculated, so a lower one may have been missed. Only the nearest neighbours are listed, so longer bonds may be left out.", "The remaining notes are on the crystal's structure and ground state.", "Without spin–orbit coupling, a narrow gap in r²SCAN+rVV10 of a compound of Sb, Te, Hg or Tl can be too wide as well as too narrow.", "With spin–orbit coupling a gap in r²SCAN+rVV10 is usually too narrow, so it needn't be nearer the real one than the gap without."], "structure": {"cell": {"a": 4.156, "c": 30.055}, "sites": [["Sb", "6c", 0, 0, 0.3887], ["Te", "6c", 0, 0, 0.2199], ["S", "3a", 0, 0, 0]], "relaxed_in": "r²SCAN+rVV10", "starting_structure": "a calculated one from the Alexandria database"}, "values": {"host_band_gap_eV": 0.46, "stable_charges": [1, 0], "transition_levels": [{"charges": "+1/0", "above_valence_band_eV": 0.46, "below_conduction_band_eV": 0.0, "kind": "shallow donor"}], "formation_energy_with_fermi_level_at_valence_band_top_eV": {"+1": 1.29, "0": 1.75, "-1": 2.29}, "formation_energy_with_fermi_level_in_mid_gap_eV": 1.52, "growth_for_these_energies": {"favours_the_defect": "most", "chemical_potentials_from_elements_at_0_K_eV": {"H": -0.71}, "in_equilibrium_with": ["H₂ gas at 1000 K and 1 bar"]}}, "ground_state": {"method": "r²SCAN+rVV10", "program": "our DFT code", "energy_above_hull_meV_per_atom": 2, "magnetic_order": "none"}, "notes_on_the_results": {"notes": ["Aligned by the mean electrostatic potential, HSE06's valence-band top lies 0.14 eV below r²SCAN+rVV10's, and its conduction-band bottom 0.07 eV above r²SCAN+rVV10's, whose gap is 0.25 eV with the supercell's settings. Spin–orbit coupling is left out, and may narrow that gap by up to a few tenths of an eV. Unless it is said below, a deep level stays put while those edges move, so its depth changes by that edge's shift.", "The level (+1/0) is shallow: no deeper state of its electron was found by a search that began in PBEsol, and a hydrogen-like model with a calculated band mass of 0.14 free-electron masses binds it by under 0.01 eV. No negative state was found to be stable in the gap (though the crossing (+1/−1) lies only 0.04 eV inside the conduction band).", "At a charge of +1, it has 1 S at 1.41 Å.", "At a charge of −1 it or the atoms near it can rearrange, but the best such structure that was found misses being stable by 0.08 eV where it comes nearest: it has 2 Sb at 1.96 Å."]}, "run_times": {"this_property": ["Our DFT code, r²SCAN single point, 2 runs (5 atoms): 6 s (100 k-points) and 8 s (338 k-points) on 4 vCPUs (AMD EPYC).", "Our DFT code, r²SCAN single point with band energies, 4 runs (5 atoms): from 4 s (121 k-points, bands at 4 k-points) to 7 s (169 k-points, bands at 88 k-points) on 4 vCPUs (AMD EPYC), summing to 23 s.", "Our DFT code, HSE06 single point with band energies (5 atoms, 100 k-points, bands at 4 k-points): 38 s on 16 vCPUs (AMD EPYC).", "Our DFT code, r²SCAN DFPT permittivity and Born charges with their ground state (5 atoms, 64 k-points): 3.6 min on 4 vCPUs (AMD EPYC).", "Our DFT code, r²SCAN DFPT Γ-point phonons with their ground state (5 atoms, 64 k-points): 7.0 min on 4 vCPUs (AMD EPYC).", "pydefect, finite-size charge corrections, 12 runs: 3 s each on 4 vCPUs (AMD EPYC), summing to 36 s.", "Its runs, timed or not, include those on the perfect crystal, and any on an element, but not those behind its hull of competing phases."]}}